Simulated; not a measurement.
{"formula": "Y2Ir4CuP3", "space_group": "P-4m2", "property": "orbital make-up of the electronic states", "method": {"name": "r²SCAN, with Löwdin's projections of the states", "program": "our DFT code", "known_error": "In our tests on 61 crystals, our DFT code and VASP agreed within 0.05 eV on a centre and 1 point on a share nine times in ten, but another choice of orbitals often changes a share by 10 to 60% of itself, and typically moves a centre by 0.1 eV, or by 0.3 for an early metal's d and 0.7 for a metal's p."}, "notes": ["Our DFT code projects the states on free atoms' orbitals, made orthogonal by Löwdin's method, and our own script averages over energy, so counts and shares are approximate.", "A shell's centre is the mean energy of the middle 80% of its filled states, over all its element's atoms, and its marks are the means around their 10% and 90% points. Its count includes its share of the bonds, so a formally empty shell has one too.", "Energies are from the Fermi level, and states are counted down to −12 eV, or −17 for Y 4d and P 3p. A shell may have gaps between its marks, so its centre is a mean and needn't be a level. Weight in a distant band can pull a mark far out, and the centre too.", "Densities of states are of both spins, and are converged to about 5%, except beside narrow peaks and in dips. Those at the Fermi level are averaged over about 0.1 eV, so beside a steep edge they take in its tail.", "The rest of the states lies in shells that aren't named, such as most elements' outer s, or in no orbital, as between the atoms. Most metals' empty p shells aren't projected on, so their neighbours' counts and shares take in part of that weight.", "The d shell of Y is wide enough to take in part of the neighbours' states, so its weight in the filled states and at the Fermi level can be too high.", "These states are calculated without spin–orbit coupling, which would split Ir 5d."], "structure": {"cell": {"a": 4.041, "c": 9.8}, "sites": [["Y", "2g", 0, 0.5, 0.2563], ["Ir", "1a", 0, 0, 0], ["Ir", "1b", 0.5, 0.5, 0], ["Ir", "2g", 0, 0.5, 0.6336], ["Cu", "1c", 0.5, 0.5, 0.5], ["P", "1d", 0, 0, 0.5], ["P", "2g", 0, 0.5, 0.8623]], "relaxed_in": "r²SCAN", "starting_structure": "a calculated one from the Alexandria database"}, "values": {"filled_shells": {"Y 4d": {"electrons_per_atom": 2.2, "centre_eV": -3.41, "lower_mark_eV": -9.1, "upper_mark_eV": -0.7}, "Ir 5d": {"electrons_per_atom": 8.0, "centre_eV": -3.84, "lower_mark_eV": -6.6, "upper_mark_eV": -1.6}, "Cu 3d": {"electrons_per_atom": 9.6, "centre_eV": -3.54, "lower_mark_eV": -5.0, "upper_mark_eV": -1.8}, "P 3p": {"electrons_per_atom": 3.5, "centre_eV": -5.76, "lower_mark_eV": -7.9, "upper_mark_eV": -1.6}}, "states_at_the_fermi_level_per_eV_per_atom": 0.3, "mean_states_per_eV_per_atom_in_ranges_from_the_fermi_level": {"−1.5 to 0 eV": 0.42, "−0.3 to 0 eV": 0.24, "0 to 0.3 eV": 0.34, "0 to 1.5 eV": 0.48}, "shares_at_the_fermi_level_percent": {"Ir 5d": 38, "Y 4d": 25, "P 3p": 17, "Cu 3d": 4, "the rest": 15}, "states_at_the_fermi_level_per_eV_per_atom_of_its_element": {"Y 4d": 0.38, "Ir 5d": 0.29, "Cu 3d": 0.13, "P 3p": 0.17}}, "ground_state": {"method": "r²SCAN", "program": "our DFT code", "energy_above_hull_meV_per_atom": 58, "magnetic_order": "none"}, "notes_on_the_results": {"notes": ["Within 1.5 eV of the Fermi level the density of states, per eV and atom and averaged over about 0.1 eV, is highest (0.86) at +0.60 eV. It stays above half of that from +0.33 to +0.88 eV. Within 1.5 eV of the Fermi level it is lowest (0.20) at −0.45 eV."]}, "run_times": {"this_property": ["Our DFT code, r²SCAN single point with density of states (10 atoms, 324 k-points, 1,792-point k-mesh for the density of states): 28 s on 16 vCPUs (AMD EPYC)."]}}